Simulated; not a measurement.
{"formula": "CuInZrSe3", "space_group": "Cmcm", "property": "self-trapping of a carrier as a small polaron", "of": {"carrier": "electron"}, "method": {"name": "r²SCAN supercell at one k-point, searched from several distortions in PBEsol, with the carrier's self-interaction avoided by taking its energy from an orbital of the distorted, neutral cell and its forces from a run with a twentieth of it", "program": "VASP 6.6.1, with our DFT code for the permittivities", "known_error": "In 34 cases in oxides and halides, of which only three were free holes, it agreed with measurement on whether a carrier traps itself."}, "notes": ["A starting distortion around a single atom was calculated for Zr, and for no other element.", "Only a few of the crystal's bonds and sites were distorted, so a trap elsewhere isn't ruled out.", "The remaining notes are on the crystal's structure and ground state.", "r²SCAN puts Cu's and Ag's filled d levels too high, so such a compound's gap is typically 0.6 to 1.1 eV too narrow, and can close."], "structure": {"cell": {"a": 3.845, "b": 14.425, "c": 10.137}, "sites": [["Cu", "4c", 0, 0.4647, 0.25], ["In", "4c", 0, 0.749, 0.25], ["Zr", "4a", 0, 0, 0], ["Se", "4c", 0, 0.0691, 0.25], ["Se", "8f", 0, 0.3716, 0.0532]], "relaxed_in": "r²SCAN", "starting_structure": "a calculated one from the Alexandria database"}, "values": {"trapping_energy_eV": 0.0}, "ground_state": {"method": "r²SCAN", "program": "our DFT code", "energy_above_hull_meV_per_atom": 51, "magnetic_order": "none"}, "notes_on_the_results": {"notes": ["The supercell has 60 atoms, and its images lie 10.1 Å apart. In that cell, at one mean-value k-point, away from Γ, VASP relaxed two starting distortions with PBEsol, in which none bound the electron, and then the likeliest of them with r²SCAN. In r²SCAN, at that k-point, the undistorted cell's lowest empty orbital is 83% on Zr and 12% on Se, counting only what lies within spheres about the atoms, which would miss much of it if it is s-like.", "No self-trapped electron was found. From the likeliest starting structure it spread too far to count as localised in both functionals, even when the forces that it exerts on the atoms were artificially increased. So the trapping energy is given as 0. A large polaron, wider than the cell, isn't ruled out."]}, "run_times": {"this_property": ["Our DFT code, r²SCAN single point, 2 runs (12 atoms): 12 s (48 k-points) and 21 s (144 k-points) on 4 vCPUs (AMD EPYC).", "Our DFT code, r²SCAN DFPT permittivity and Born charges with their ground state (12 atoms, 48 k-points): 4.4 min on 16 vCPUs (AMD EPYC).", "Our DFT code, r²SCAN DFPT Γ-point phonons with their ground state (12 atoms, 48 k-points): 22 min on 16 vCPUs (AMD EPYC)."]}}